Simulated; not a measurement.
{"formula": "YSiO2N", "space_group": "C2/c", "property": "doping limits", "method": {"name": "r²SCAN supercells of the charged native defects, at one k-point, corrected for their size, and set against HSE06's band edges", "program": "VASP 6.6.1, with our DFT code for the band edges and the permittivity, and pydefect 0.10.1 for the correction", "known_error": "Where two crystals' limits differed by 0.75 eV or more, the one with the lower value had reached the higher measured carrier density in 26 of 26 p-type pairs, mostly against three oxides, and 36 of 47 n-type ones, and in wide gaps the limits can be too hopeful by 0.7 eV or more."}, "notes": ["A limit is the Fermi level at which the first of these native defects costs nothing, and says nothing of whether a dopant dissolves or is shallow.", "The remaining notes are on the crystal's structure and ground state.", "The gap in r²SCAN is typically 20 to 30% too narrow, by our tests."], "caution": "Some of these results are doubtful; see the notes after them.", "structure": {"cell": {"a": 7.03, "b": 12.197, "c": 18.19, "beta": 90.86}, "sites": [["Y", "4a", 0, 0, 0], ["Y", "4e", 0, 0.0084, 0.25], ["Y", "4e", 0, 0.3186, 0.25], ["Y", "4e", 0, 0.6551, 0.25], ["Y", "8f", 0.0196, 0.3344, 0.5006], ["Si", "8f", 0.0798, 0.1722, 0.6288], ["Si", "8f", 0.205, 0.2106, 0.1211], ["Si", "8f", 0.2161, 0.4562, 0.125], ["O", "8f", 0.1383, 0.1535, 0.1982], ["O", "8f", 0.1435, 0.1555, 0.042], ["O", "8f", 0.1641, 0.4841, 0.7028], ["O", "8f", 0.1663, 0.483, 0.5465], ["O", "8f", 0.1942, 0.1769, 0.708], ["O", "8f", 0.1966, 0.175, 0.5516], ["N", "8f", 0.0421, 0.0524, 0.8732], ["N", "8f", 0.0538, 0.2888, 0.8746], ["N", "8f", 0.0966, 0.3355, 0.123]], "relaxed_in": "r²SCAN", "starting_structure": "a measured one from the Crystallography Open Database"}, "values": {"host_band_gap_eV": 5.77, "p_type_limit_above_valence_band_eV": 2.53, "n_type_limit_below_conduction_band_eV": 1.7, "growth_for_these_limits": "the best for each doping"}, "ground_state": {"method": "r²SCAN", "program": "our DFT code", "energy_above_hull_meV_per_atom": 0, "magnetic_order": "none"}, "notes_on_the_results": {"notes": ["By its imaginary polar vibration the perfect crystal would distort at 0 K, and these numbers are for the undistorted form.", "The limits are from vacancies of Y, Si, O and N; the vacancy of a whole Si₃N₃O₆ ion; interstitial Y, Si, O and N; the antisites O on N, O on Y, O on Si, N on Y, N on Si, Y on O, Y on N, Si on O, Si on N, Si on Y, N on O and Y on Si. Of the sites of Y and O, only three each were calculated. Net charges are in brackets, with any spin. With its electrons paired, each is taken at its usual charges, or, if it has none, at growing charges of both signs, up to one that is too great for it, and beyond 4 only as far as its ions' full charges lead. Unpaired electrons are tried where one of those states has a level for them. A listed state needn't be the defect's stable one anywhere in the gap, and at a high charge may include carriers that the host traps beside it. No molecular ion was calculated as an interstitial. The supercell has 180 atoms, and its images lie 12.2 Å apart. There, at one mean-value k-point, away from Γ, VASP relaxed 353 defect structures with PBEsol, and then, with r²SCAN, each defect's best at each charge that it held. A relaxation stops, often at its first step in the second functional, once it is predicted to gain under 4 meV more in the first or 8 meV in the second, and that gain is counted. One that runs out of steps may have up to 50 meV left. The size correction (after Kumagai and Oba) uses a static permittivity taken as 11 to 32 by axis. In our DFT code's perturbation theory with r²SCAN a polar vibration is imaginary, at 31i cm⁻¹, so the crystal has no static permittivity of its own, and that vibration is taken as real and very soft.", "Aligned by the mean electrostatic potential, HSE06's valence-band top lies 0.67 eV below r²SCAN's, and its conduction-band bottom 0.31 eV above r²SCAN's, whose gap is 4.80 eV with the supercell's settings. The chemical potentials are bounded by the crystal's competing phases, calculated in our DFT code with r²SCAN at 0 K, and by N₂ and O₂ at 1000 K and 1 bar, with free energies from CODATA and the NIST-JANAF tables. Any lower form of its own formula is ignored.", "p-type limit: 2.53 eV, counted from the valence-band top into the gap. With the Fermi level there, O on N (+) costs nothing. This is in the growth that favours p-type doping most, with chemical potentials, counted from the elements at 0 K, of −3.47 eV for Y, −1.62 eV for Si, −4.14 eV for O and −1.03 eV for N, in equilibrium with N₂ gas at 1000 K and 1 bar, solid Si₃N₄ from the Materials Project and solid Y₂O₃ from the Materials Project.", "In that growth, with the Fermi level at the valence-band top, the formation energies, in the order in which the donors would pin it, are −2.53 eV for O on N (+), −6.65 eV for interstitial Y (3+), −7.44 eV for Y on N (4+), −8.97 eV for Y on O (5+), −7.07 eV for Y on O (4+, spin 1/2), −3.46 eV for the O vacancy (2+), −6.72 eV for interstitial Si (4+), −4.87 eV for Y on O (3+), −11.49 eV for the Si₃N₃O₆ vacancy (8+, spin 1/2), −12.70 eV for the Si₃N₃O₆ vacancy (9+), −6.90 eV for Si on N (5+), −7.87 eV for Si on O (6+), −5.22 eV for Si on O (4+), −3.72 eV for the N vacancy (3+), −6.19 eV for Si on O (5+, spin 1/2), −7.12 eV for Si on N (6+, spin 1/2), −8.27 eV for Si on N (7+), −3.34 eV for Y on N (3+, spin 1/2), −2.12 eV for the N vacancy (2+, spin 1/2), −2.92 eV for interstitial Si (3+, spin 1/2), −1.91 eV for interstitial Y (2+, spin 1/2), −0.95 eV for the O vacancy (+, spin 1/2), −0.91 eV for the N vacancy (+), −3.44 eV for Si on N (4+, spin 1/2), −1.85 eV for Si on O (3+, spin 1/2), −1.62 eV for Si on N (3+), −0.82 eV for Si on Y (2+, spin 1/2), −0.59 eV for Y on O (2+, spin 1/2), −0.13 eV for interstitial N (3+), 0.02 eV for Si on Y (+), 0.16 eV for Si on O (2+), 0.72 eV for interstitial N (2+, spin 1/2), 1.16 eV for Y on N (2+), 1.72 eV for Si on N (2+, spin 1/2), 2.52 eV for interstitial N (+), 3.89 eV for Si on O (+, spin 1/2), 3.89 eV for Si on N (+), 4.27 eV for Y on O (+, spin 1), 9.12 eV for N on Y (2+), 5.33 eV for N on Si (+), 5.70 eV for Y on N (+, spin 1/2), 8.10 eV for N on Y (+, spin 1/2) and 11.59 eV for O on Y (+, spin 1). Where a defect costs more at a greater charge, by these energies it never takes that charge with the Fermi level in the gap. O on N (+) has 2 Si at 1.69 Å and 2 Y at 2.43 to 2.61 Å, where N had 2 Si at 1.70 Å and 2 Y at 2.38 to 2.43 Å.", "n-type limit: 1.70 eV, counted from the conduction-band bottom into the gap. With the Fermi level there, N on O (−) costs nothing. This is in the growth that favours n-type doping most, with chemical potentials, counted from the elements at 0 K, of −2.28 eV for Y, 0.00 eV for Si, −4.94 eV for O and −2.24 eV for N, in equilibrium with elemental Si, solid Si₃N₄ from the Materials Project and solid Y₂SiO₅ from the Materials Project.", "In that growth, with the Fermi level at the conduction-band bottom, the formation energies, in the order in which the acceptors would pin it, are −1.70 eV for N on O (−), −2.57 eV for the Y vacancy (3−), −5.03 eV for N on Y (6−), −3.28 eV for the Si vacancy (4−), −4.82 eV for O on Si (6−), −3.28 eV for O on Y (5−), −1.27 eV for interstitial O (2−), −1.74 eV for interstitial N (3−), −3.89 eV for N on Si (7−), −1.76 eV for O on Si (5−, spin 1/2), −1.82 eV for N on Si (6−, spin 1/2), −1.47 eV for N on Y (5−, spin 1/2), −1.30 eV for Si on O (5−, spin 1/2), −0.75 eV for Si on O (4−), −0.48 eV for the N vacancy (4−, spin 1/2), −0.29 eV for the Si vacancy (3−, spin 1/2), −0.08 eV for the N vacancy (3−), 0.27 eV for O on Y (4−, spin 1/2), 0.48 eV for N on Si (5−), 0.42 eV for Si on N (4−, spin 1/2), 0.55 eV for Si on O (3−, spin 1/2), 0.40 eV for Y on Si (2−, spin 1/2), 0.86 eV for N on Y (4−), 0.82 eV for Si on N (3−), 1.11 eV for N on Si (4−, spin 1/2), 1.22 eV for O on Si (4−), 1.03 eV for Si on O (2−), 1.04 eV for interstitial N (2−, spin 1/2), 1.06 eV for the N vacancy (2−, spin 1/2), 2.40 eV for N on Y (3−, spin 1/2), 2.71 eV for O on Y (3−), 0.94 eV for Y on Si (−), 2.96 eV for N on Si (3−), 4.55 eV for Y on O (4−, spin 1/2), 5.01 eV for Y on N (4−), 3.87 eV for O on Si (3−, spin 1/2), 2.69 eV for Si on N (2−, spin 1/2), 1.55 eV for the N vacancy (−), 4.79 eV for Y on O (3−), 5.60 eV for Y on N (3−, spin 1/2), 2.26 eV for Si on N (−), 2.44 eV for interstitial O (−, spin 1/2), 5.07 eV for N on Si (2−, spin 1/2), 2.56 eV for interstitial N (−), 5.50 eV for Y on O (2−, spin 1/2), 2.87 eV for Si on O (−, spin 1/2), 6.06 eV for N on Y (2−), 6.08 eV for O on Y (2−, spin 1/2), 6.29 eV for Y on N (2−), 6.99 eV for O on Si (2−), 6.43 eV for Y on O (−), 7.01 eV for Y on N (−, spin 1/2), 7.15 eV for N on Si (−), 8.57 eV for N on Y (−, spin 1/2), 10.16 eV for O on Y (−) and 10.27 eV for O on Si (−, spin 1/2). Where a defect costs more at a greater charge, by these energies it never takes that charge with the Fermi level in the gap. For the Y vacancy (2−) and a lower form of Y on N (4−) there is only a rough estimate from PBEsol, by which each would pin the Fermi level later. N on O (−) has 1 Si at 1.68 Å and 3 Y at 2.19 to 2.38 Å, where O had 1 Si at 1.64 Å and 2 Y at 2.23 to 2.50 Å.", "HSE06 often falls short in a gap this wide. DD-RSH-CAM, a hybrid whose exact exchange follows the crystal's screening in r²SCAN, puts the band edges 7.1 eV apart, by our DFT code and without spin–orbit coupling. In oxides that is often 0.5 eV or more too wide. With its edges in place of HSE06's, the same defects would give a p-type limit of 3.43 eV and an n-type limit of 2.14 eV. In our tests on four oxides and nitrides, published n-type limits lay within about 0.2 eV of DD-RSH-CAM's, and three p-type ones between the two hybrids'.", "O on Y (3+), O on Y (2+), O on Si (2+), O on Si (+), N on Y (4+), N on Y (3+), N on Si (3+), N on Si (2+), Y on N (6+) and Y on N (5+) are left out, since each doesn't hold that charge here, and takes electrons from the valence band or from distant atoms. Whether a defect holds a charge was tested only in PBEsol or r²SCAN, so a state that is left out might be held with the Fermi level between r²SCAN's band edge and HSE06's. One of the runs for each of O on Y (5−), N on Y (4−) and N on Si (5−) gave no usable energy, so a cheaper form may have been missed. A hole or an electron in a wide orbital that is made of a band's own states is taken to move with that band's edge from r²SCAN to HSE06. The formation energies above include that change, which is 1.33 eV for N on Y (2+)."]}, "run_times": {"this_property": ["Our DFT code, r²SCAN single point (60 atoms, 12 k-points): 6 s on 16 vCPUs (AMD EPYC).", "Our DFT code, HSE06 single point with band energies (60 atoms, 9 k-points, bands at 4 k-points): 9.0 min on 16 vCPUs (AMD EPYC).", "Our DFT code, r²SCAN single point with band energies (60 atoms, 30 k-points, bands at 4 k-points): 13 s on 16 vCPUs (AMD EPYC).", "Our DFT code, r²SCAN DFPT Γ-point phonons, permittivity and Born charges with their ground state (60 atoms, 12 k-points, further k-points of its own for the field's response): 3.6 min on 16 vCPUs (AMD EPYC).", "pydefect, finite-size charge corrections, 447 runs: 2 to 5 s each on 4 vCPUs, summing to 21 min.", "Our DFT code, r²SCAN DFPT permittivity and Born charges with their ground state (60 atoms, 12 k-points, further k-points of its own for the field's response): 54 s on 16 vCPUs (Intel Xeon).", "Our DFT code, RPA@r²SCAN dielectric matrix at one q-point with its ground state (60 atoms, 3 k-points, 3,253 empty bands, 100 eV screening cutoff): 10 min on 16 vCPUs (Intel Xeon).", "Our DFT code, DD-RSH-CAM single point (60 atoms, 9 k-points): 9.6 min on 16 vCPUs (Intel Xeon).", "Our DFT code, DD-RSH-CAM's screened stand-in single point with band energies (60 atoms, 9 k-points, bands at 4 k-points): 17 min on 16 vCPUs (Intel Xeon).", "Its runs, timed or not, include those on the perfect crystal, and any on an element, but not those behind its hull of competing phases."]}}